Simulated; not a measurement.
{"formula": "LaAuZn", "space_group": "Pnma", "property": "plasma frequency and Fermi velocity", "method": {"name": "r²SCAN", "program": "The DFT code and BoltzTraP2 26.3.1", "known_error": "In our tests on 28 metals, its plasma frequencies missed the measured ones by 13% in the median and were mostly too high, most of all in the magnets Fe and FeSn, at 1.7 and 2.6 times the measured."}, "notes": ["BoltzTraP2 interpolated the bands from 12870 irreducible k-points. The sums over the Fermi surface are at 300 K, without spin–orbit coupling. The plasma frequency is Drude's, unscreened. All electrons are taken to have one mean free path λ, which isn't calculated. Correlations that make electrons heavier are left out."], "caution": "The crystal's structure or ground state is in some doubt; see the notes after the results.", "structure": {"cell": {"a": 7.397, "b": 4.644, "c": 7.961}, "sites": [["La", "4c", 0.0084, 0.25, 0.2159], ["Au", "4c", 0.2831, 0.25, 0.9126], ["Zn", "4c", 0.1938, 0.25, 0.581]], "relaxed_in": "r²SCAN", "starting_structure": "a calculated one from the Open Quantum Materials Database"}, "values": {"plasma_frequency_eV": 3.28, "rms_fermi_velocity_1e5_m_per_s": 4.51, "resistivity_times_mean_free_path_1e-16_ohm_m2": 22.5, "lowest_plasma_frequency_eV": 2.83, "highest_plasma_frequency_eV": 3.7, "resistivity_times_mean_free_path_along_best_axis_1e-16_ohm_m2": 20.2, "resistivity_times_mean_free_path_along_worst_axis_1e-16_ohm_m2": 28.1}, "ground_state": {"method": "r²SCAN", "program": "dft", "energy_above_hull_meV_per_atom": 0, "magnetic_order": "none"}, "notes_on_the_results": {"notes": ["The plasma frequency is 3.70 eV along b, 3.27 along c and 2.83 along a, with a root mean square of 3.28. On their own k-mesh, these sums have 0.46 states per eV and atom at the Fermi level.", "The resistivity times λ is 20.2 × 10⁻¹⁶ Ω m² along b, 20.7 along c and 28.1 along a, with a harmonic mean of 22.5.", "The remaining notes are on the crystal's structure and ground state.", "Learned potentials relaxed some other structures of this formula and put them higher, and DFT didn't calculate them, so one may still be lower."]}, "run_times": {"this_property": ["r²SCAN single point with band energies, 28 runs (12 atoms, 168 k-points): from 15 s (bands at 60 k-points) to 69 s (bands at 1,248 k-points) on 16 vCPUs, summing to 20 min.", "BoltzTraP2, band interpolation and Boltzmann transport, 5 runs (12 atoms, 8 bands): from 2 s (141 irreducible k-points) to 29 s (2,349 irreducible k-points) on 4 vCPUs (AMD EPYC), summing to 44 s.", "BoltzTraP2, band interpolation and Boltzmann transport, 2 runs (12 atoms, 8 bands): 2.6 min (6,240 irreducible k-points) and 12 min (12,870 irreducible k-points) on 32 vCPUs.", "Together these used 13 vCPU-hours."]}}